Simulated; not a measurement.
{"formula": "Sc3Mg3In2", "space_group": "Pm", "property": "plasma frequency and Fermi velocity", "method": {"name": "r²SCAN", "program": "The DFT code and BoltzTraP2 26.3.1", "known_error": "In our tests on 28 metals, its plasma frequencies missed the measured ones by 13% in the median and were mostly too high, most of all in the magnets Fe and FeSn, at 1.7 and 2.6 times the measured."}, "notes": ["BoltzTraP2 interpolated the bands from 854 irreducible k-points. The sums over the Fermi surface are at 300 K, without spin–orbit coupling. The plasma frequency is Drude's, unscreened. All electrons are taken to have one mean free path λ, which isn't calculated. Correlations that make electrons heavier are left out."], "structure": {"cell": {"a": 6.19, "b": 5.055, "c": 6.249, "beta": 114.44}, "sites": [["Sc", "1a", 0, 0, 0], ["Sc", "1a", 0.4616, 0, 0.5096], ["Sc", "1b", 0.6629, 0.5, 0.2944], ["Mg", "1a", 0.9589, 0, 0.4939], ["Mg", "1b", 0.1872, 0.5, 0.7885], ["Mg", "1b", 0.6969, 0.5, 0.7989], ["In", "1a", 0.5001, 0, 1.003], ["In", "1b", 0.1649, 0.5, 0.2972]], "relaxed_in": "r²SCAN", "starting_structure": "a calculated one from the Open Quantum Materials Database"}, "values": {"plasma_frequency_eV": 2.83, "rms_fermi_velocity_1e5_m_per_s": 3.3, "resistivity_times_mean_free_path_1e-16_ohm_m2": 23.3, "lowest_plasma_frequency_eV": 2.54, "highest_plasma_frequency_eV": 3.27, "resistivity_times_mean_free_path_along_best_axis_1e-16_ohm_m2": 19.9, "resistivity_times_mean_free_path_along_worst_axis_1e-16_ohm_m2": 29.3}, "ground_state": {"method": "r²SCAN", "program": "dft", "energy_above_hull_meV_per_atom": 25, "magnetic_order": "none"}, "notes_on_the_results": {"notes": ["The plasma frequency is 3.27 eV at 14° from a, 2.62 along b and 2.54 at 14° from the normal to the ab plane, with a root mean square of 2.83. On their own k-mesh, these sums have 0.62 states per eV and atom at the Fermi level.", "The resistivity times λ is 19.9 × 10⁻¹⁶ Ω m² at 14° from a, 22.5 along b and 29.3 at 14° from the normal to the ab plane, with a harmonic mean of 23.3."]}, "run_times": {"this_property": ["r²SCAN single point with band energies, 5 runs (8 atoms, 240 k-points): from 14 s (bands at 129 k-points) to 36 s (bands at 854 k-points) on 16 vCPUs (AMD EPYC), summing to 1.9 min.", "BoltzTraP2, band interpolation and Boltzmann transport, 3 runs (8 atoms, 5 bands): from 3 s (129 irreducible k-points) to 6 s (854 irreducible k-points) on 4 vCPUs (AMD EPYC), summing to 13 s.", "Together these used 31 vCPU-minutes."]}}